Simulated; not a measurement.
{"formula": "NbMn2Ni9", "space_group": "P4/mmm", "property": "optical response and colour of a metal", "method": {"name": "r²SCAN", "program": "dft", "known_error": "In our tests on 21 metals, its reflectance near 633 nm missed the measured one by 4 percentage points in the median, but by 19 to 28 in copper, TiN and AuAl₂, and in an earlier test by 38 in VN."}, "notes": ["The spectrum is that of independent particles, without local fields or spin–orbit coupling. The free electrons' damping isn't calculated, but taken as 0.1 eV. The transitions between bands are smeared by 0.1 eV, and their lifetimes, which would smooth peaks and dips, are left out.", "A reflectance is a flat surface's at normal incidence, and the colour is that of its mirror reflection in daylight. They and ε are means over polarisations. The film is free-standing and has that mean ε, and the sunlight is AM1.5G. The sphere is far smaller than the wavelength, and a value for a range is a mean over photon energy. The dip is the lowest clear local minimum from 390 to 750 nm, and its place is only rough.", "These are the figures of the magnetic order that is given, and can change much with that order. The plasma energy and colour can be far off if the moments are false.", "The lowest plasmon is taken as the first energy at which ε₁ rises through zero with an ε₂ under 2, or under 5 if that zero is sharp.", "The remaining notes are on the crystal's structure and ground state.", "r²SCAN can give a metal moments that are too large, or that the real one lacks, and can choose the wrong order."], "caution": "The crystal's structure or ground state is in some doubt; see the notes after the results.", "structure": {"cell": {"a": 3.588, "c": 10.734}, "sites": [["Nb", "1a", 0, 0, 0], ["Mn", "2g", 0, 0, 0.3387], ["Ni", "1c", 0.5, 0.5, 0], ["Ni", "2e", 0, 0.5, 0.5], ["Ni", "2h", 0.5, 0.5, 0.334], ["Ni", "4i", 0, 0.5, 0.17]], "relaxed_in": "r²SCAN", "starting_structure": "a calculated one from the Alexandria database"}, "values": {"unscreened_plasma_energy_of_free_electrons_eV": 3.38, "least_unscreened_plasma_energy_over_polarisations_eV": 2.37, "polarisation_of_plasmon_and_onset": "across c", "lowest_plasmon_eV": null, "interband_onset_eV": null, "reflectance_percent": {"450 nm": 62, "550 nm": 62, "633 nm": 60, "650 nm": 59}, "permittivity_at_633_nm": {"ε1": 3.6, "ε2": 32}, "dip_in_reflectance": {"wavelength_nm": 650, "reflectance_percent": 59}, "interband_ε2": {"0.5 eV": 57, "0.75 eV": 69, "1 eV": 58, "1.25 eV": 39, "1.5 eV": 37, "2 eV": 33, "3 eV": 21, "5 eV": 6.9}, "colour_CIELAB": {"L*": 83, "a*": -2, "b*": -1, "C*": 3}, "sunlight_absorbed_by_an_opaque_piece_percent": 36, "daylight_through_a_10_nm_film_percent": 12, "width_of_hyperbolic_range_eV": 0.0, "absorption_of_a_small_sphere_in_water_um2_per_um3": {"400 to 700 nm": 9.7, "700 to 1350 nm": 3.6}, "mean_interband_ε2_from_800_to_2500_nm": 52}, "ground_state": {"method": "r²SCAN", "program": "dft", "energy_above_hull_meV_per_atom": 15, "magnetic_order": "ferromagnetic", "kind_of_order_is_decided_in_this_method": false}, "notes_on_the_results": {"notes": ["The free electrons' plasma energy is 3.38 eV (3.8 across c and 2.4 along c). The plasmon is given for light polarised across c, where the crystal conducts best. That polarisation's ε₁ first rises through zero at 0.48 eV, but with an ε₂ of 58 that is too damped to count as a plasmon. That polarisation has no plasmon up to 24 eV.", "Up to 8 eV, the mean ε₂ of the transitions between bands has a local peak of 71 at 0.8 eV. For light polarised across c, the ε₂ of the transitions between bands is already over 1 at 0.3 eV, the lowest energy that is looked at, so no onset is given.", "The absorption of a small sphere of it in water has no strong, clear peak between 0.5 and 5 eV, but rises to 76 μm² per μm³ by 5 eV. The sphere's plasmon needs ε₁ near −3.5 and a small ε₂.", "From 1.22 eV to 1.48 eV, ε₁ is negative for one polarisation and positive for another, and that is the widest of several such stretches. But to count as hyperbolic it has to be larger in size than ε₂ in both, and no such range is 0.05 eV wide. Within that stretch it comes nearest at 1.30 eV, where ε is 3.1 + 37i across c and −2.9 + 38i along c.", "The remaining notes are on the crystal's structure and ground state.", "The magnetic order is undecided, since the lowest states are too close to rank with confidence."]}, "run_times": {"this_property": ["r²SCAN single point with independent-particle optics (12 atoms, 784 k-points, 196-point k-mesh for the optics, 215 bands, k·p interpolation between the k-points, spin-polarised): 1.8 min on 16 vCPUs (AMD EPYC)."]}}